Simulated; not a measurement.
{"formula": "Rb2CaP4O12", "space_group": "I-4", "property": "band gap", "method": {"name": "HSE06, without phonons or spin–orbit coupling, but for the values that name the coupling", "program": "dft"}, "notes": ["Coordinates of k are in the reciprocal axes of the conventional cell."], "values": {"band_gap_eV": 7.62, "gap_type": "indirect", "valence_top_at": "zone-boundary point k = (0.5, 0.5, 0.5)", "conduction_bottom_at": "Γ", "least_direct_gap_eV": 7.7, "least_direct_gap_at": "Γ", "band_gap_with_spin_orbit_eV": 7.61}, "structure": {"cell": {"a": 7.516, "c": 10.028}, "sites": [["Rb", "4e", 0, 0, 0.1715], ["Ca", "2c", 0, 0.5, 0.25], ["P", "8g", 0.1624, 0.2109, 0.5311], ["O", "8g", 0.046, 0.8102, 0.5704], ["O", "8g", 0.1228, 0.6883, 0.0457], ["O", "8g", 0.1771, 0.7381, 0.3428]], "relaxed_in": "r²SCAN", "starting_structure": "a guess, made by putting other elements into another crystal's structure, and relaxing or resizing it with learned potentials"}, "ground_state": {"method": "r²SCAN", "program": "dft", "energy_above_hull_meV_per_atom": 1, "band_gap_eV": 6.54, "magnetic_order": "none"}, "notes_on_the_results": {"notes": ["The gap with spin–orbit coupling is HSE06's, less the 0.01 eV that the coupling takes from the gap in r²SCAN on this structure."], "on_the_method": {"known_error": "In our tests on 19 crystals other than halides to which it gave over 6 eV, HSE06 missed the measured gap, mostly an edge of absorption, by 0.65 eV on average, and was usually too narrow."}}, "run_times": {"this_property": ["HSE06 single point with band energies (19 atoms, 16 k-points, bands at 2 k-points): 35 s on 16 vCPUs (Intel Xeon).", "r²SCAN+SOC single point with band energies (19 atoms, 45 k-points, with a search for the band edges over many further k-points): 1.7 min on 16 vCPUs (Intel Xeon).", "Together these used 36 vCPU-minutes.", "Of these, the runs added for a study of the band edges with spin–orbit coupling (methods run: r²SCAN+SOC) used 27 vCPU-minutes.", "A calculation may also rest on runs that weren't added for it."]}}